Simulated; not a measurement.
{"material": "amorphous SiO₂/largely crystalline HfO₂ with an oxide layer of 75% Al and 25% Sr", "family": "dipole layers between amorphous silica and largely crystalline hafnia", "design": {"dopant": "Al", "codopant": "Sr", "share": 25}, "added_cations_1e14_per_cm2": {"Al": 5.44, "Sr": 1.81}, "method": "Learned potentials made this structure. NEP89 quenched the two films, and PET-MAD relaxed them, and then, with every mass set to 25 u, melted the middle of the stack at 5000 K, held it at 3200 K for 4.5 ps, cooled it to 1400 K in 9 ps and then to 100 K, and relaxed it. r²SCAN at 500 eV (PAW, Γ point, dipole correction) then relaxed it for up to 12 steps, towards 0.12 eV/Å. Atoms tagged 0 stayed where the potentials put them, and those tagged 2 moved as one body. The undoped stacks' and crystalline oxides' values were calculated beforehand in the DFT code, with the same PAW files. A threshold shift is the vacuum step of a blank, which is the same stack with a layer of HfO₂, less this stack's.", "check_against_measurements": "This method missed its check: for six elements, differences between mean shifts were 0.32 V off, where 0.25 was allowed and predicting no change gives 0.44. That supports a large change's direction, and not its size. The other quantities are unchecked. Measured with Al alone, in other stacks: +40 mV for each 10¹⁴/cm² (Suarez-Segovia et al., IEEE Electron Device Letters), and +0.12 V for 0.56 nm of its oxide (Zheng et al., IEEE Transactions on Electron Devices, 2022). Measured with Sr alone, in other stacks: the most negative of five caps of unknown dose (Kirsch et al., Applied Physics Letters, 2008), whose shifts were 0.25 to 0.6 V in size (Sivasubramani et al., VLSI Symposium 2007).", "limits": "There is no silicon channel, gate metal or fixed charge, and the layer was put at the interface by hand. The potentials have no explicit long-range electrostatics. PET-MAD's energies favour large dipoles more than r²SCAN's do, so it probably exaggerates differences between layers. The slab's free faces can set its gap. The melt's height is fixed by an assumed volume for each oxide, which the added thickness mostly repeats.", "note": "This is one small glass. Its step scatters from glass to glass by 0.6 to 1.2 V, depending on the layer, so only the mean of many is a prediction. A state's shares are as the DFT code divides it among the atoms, and another division would give other shares.", "zero_of_the_shifts": "The blank only adds HfO₂ to HfO₂, which should shift nothing, yet its vacuum step lies 0.26 ± 0.05 V from that of the stack with no layer, for an unknown cause. So the zero of these shifts is unsure by about that much, and those from the blank were mostly more negative than the measured ones. This layer's mean shift is negative from the blank and positive from the stack with no layer, so the calculation doesn't show which way it moves a threshold.", "threshold_shift_of_all_cells_V": {"mean": -0.218, "standard_error": 0.081, "cells": 128, "mean_from_the_stack_with_no_layer": 0.046}, "r2SCAN": {"vacuum_step_hafnia_less_silica_eV": -0.625, "slab_gap_eV": 3.941, "highest_filled_state_shares": {"Si": 0.03, "O": 0.95, "Hf": 0.0, "Al": 0.01, "Sr": 0.01}, "lowest_empty_state_shares": {"Si": 0.0, "O": 0.4, "Hf": 0.6, "Al": 0.0, "Sr": 0.0}, "threshold_shift_V": -0.641, "largest_force_left_eV_per_angstrom": 0.061, "dopants": {"Al": {"effective_coordination_number": 3.94, "oxygen_bond_angstrom": 1.77, "share_of_its_oxygens_on_Si": 0.29, "share_of_its_oxygens_on_Hf": 0.71}, "Sr": {"effective_coordination_number": 3.29, "oxygen_bond_angstrom": 2.434, "share_of_its_oxygens_on_Si": 0.56, "share_of_its_oxygens_on_Hf": 0.33}}, "Si_O_Si_bridges": 42, "oxygens_on_one_Si": 11, "O_O_bonds": 0}, "structure_from_the_learned_potentials": {"cell_angstrom": [10.5, 10.5, 29.0], "elements": "Si O Si O O O O O O Si O O Si O O O Si O O O Si O O O Si O O O O O Si O Si Si Si Si Si Si O O O O O Si Si O O O Si O O Si O Si Si O O Si O Si O O O O Si O O O O O Si O O O O Hf O O O O Hf O O Hf O Hf Hf O O O O O Hf O Hf O Hf O Hf Hf Hf O Hf O Hf O Hf O Hf O O Hf O O Hf O Hf O O O O O O Hf Hf Hf Hf O O O O Hf O O O O O O O O O Hf O O Al O Sr O O O O Al Al Al O Al Al Sr O O O O O", "tags": "1101011001111011100000001111101011110001110010010010100110011011100100011222211212221212111121121112121222112221121122111211122112222222111122121111111111111111111", "positions_angstrom": [[0.037, 1.575, 12.81], [9.191, 1.14, 13.529], [9.562, 9.841, 6.675], [0.116, 0.544, 11.563], [8.583, 8.67, 6.067], [10.477, 5.175, 10.832], [0.554, 2.462, 16.206], [3.155, 3.699, 8.23], [9.185, 4.072, 5.97], [3.604, 5.281, 11.585], [0.65, 10.358, 9.302], [3.11, 1.86, 15.666], [7.863, 8.183, 9.904], [2.905, 9.26, 7.963], [3.188, 0.574, 10.042], [7.805, 4.786, 11.448], [2.24, 10.337, 9.093], [1.441, 1.63, 7.666], [7.373, 2.01, 6.15], [2.531, 6.176, 7.68], [7.741, 3.559, 6.601], [5.068, 5.57, 7.96], [2.299, 7.861, 5.739], [6.284, 1.317, 8.421], [1.707, 2.532, 15.114], [1.228, 2.957, 9.939], [8.876, 9.449, 10.122], [6.49, 2.73, 10.599], [5.752, 0.05, 12.222], [8.574, 0.166, 7.692], [6.368, 9.131, 12.446], [7.752, 3.458, 8.257], [3.861, 7.635, 13.73], [7.37, 2.254, 9.334], [6.544, 3.876, 11.788], [8.742, 10.235, 14.213], [7.122, 0.737, 7.165], [2.515, 6.272, 6.062], [0.587, 4.054, 7.686], [2.577, 8.612, 13.847], [10.075, 9.345, 14.577], [3.435, 5.73, 10.036], [2.121, 0.061, 5.762], [1.067, 1.28, 6.097], [9.077, 5.856, 11.431], [4.037, 5.784, 5.586], [10.129, 0.573, 5.762], [5.326, 8.151, 13.287], [3.575, 5.255, 8.514], [0.416, 9.106, 7.187], [8.783, 1.543, 9.858], [7.108, 8.424, 6.766], [10.476, 3.083, 12.255], [5.492, 5.781, 6.399], [1.964, 9.177, 6.637], [6.686, 8.359, 11.006], [3.93, 6.832, 15.203], [1.657, 3.068, 8.402], [7.347, 8.009, 8.325], [0.882, 3.923, 11.228], [8.704, 6.854, 10.195], [6.373, 9.893, 6.606], [3.462, 6.476, 12.627], [2.383, 4.211, 11.842], [9.792, 0.261, 10.193], [0.985, 2.749, 5.388], [1.237, 5.369, 5.514], [7.851, 0.288, 15.405], [6.233, 7.219, 6.133], [6.572, 4.59, 6.073], [0.334, 4.105, 6.085], [7.792, 9.192, 13.326], [2.756, 6.922, 17.858], [2.374, 8.126, 21.792], [0.611, 3.192, 23.607], [4.123, 7.012, 22.079], [5.869, 5.606, 21.593], [0.569, 1.475, 19.896], [9.3, 1.605, 17.931], [7.628, 0.385, 23.544], [5.913, 0.275, 19.385], [4.119, 3.196, 23.605], [0.618, 0.383, 23.55], [4.117, 1.761, 22.08], [0.592, 4.304, 19.845], [0.623, 7.009, 22.085], [9.504, 5.65, 19.409], [7.615, 3.195, 23.603], [6.118, 3.522, 18.508], [9.3, 7.15, 17.997], [8.937, 4.115, 18.33], [5.757, 2.75, 16.096], [9.366, 4.345, 23.18], [6.648, 0.72, 17.601], [5.647, 5.216, 19.482], [2.362, 0.349, 21.595], [9.235, 0.367, 19.478], [4.102, 6.73, 20.0], [7.629, 2.628, 17.341], [2.365, 4.344, 23.18], [2.488, 0.706, 19.365], [5.867, 2.877, 21.785], [0.93, 8.145, 17.915], [4.116, 5.636, 23.546], [0.613, 1.759, 22.078], [4.13, 8.444, 23.607], [7.322, 7.887, 18.32], [0.743, 6.931, 19.771], [5.868, 4.346, 23.174], [7.623, 8.445, 23.605], [5.874, 8.129, 21.784], [2.211, 5.654, 15.988], [3.951, 4.694, 16.599], [9.366, 5.605, 21.599], [2.233, 5.396, 19.406], [2.297, 2.439, 18.271], [9.376, 9.597, 23.176], [9.377, 8.127, 21.792], [3.884, 4.254, 19.26], [0.895, 7.295, 15.893], [7.732, 9.453, 19.491], [0.628, 8.442, 23.612], [7.128, 8.455, 16.483], [4.279, 2.867, 17.505], [0.326, 2.983, 18.131], [7.619, 1.761, 22.074], [5.876, 9.594, 23.175], [7.539, 6.373, 19.865], [4.245, 1.427, 20.053], [5.871, 0.352, 21.593], [7.614, 5.637, 23.552], [7.623, 7.012, 22.079], [4.12, 0.385, 23.548], [2.364, 2.873, 21.795], [9.372, 0.352, 21.589], [2.36, 5.601, 21.597], [4.003, 0.68, 17.837], [6.433, 5.433, 15.085], [5.795, 6.378, 17.803], [8.206, 3.462, 15.718], [0.617, 5.634, 23.557], [2.375, 9.594, 23.18], [7.521, 1.509, 19.992], [9.365, 2.879, 21.787], [1.228, 8.834, 14.961], [1.38, 1.588, 13.763], [8.55, 6.942, 14.944], [1.952, 9.644, 16.377], [9.285, 6.45, 12.859], [1.923, 4.12, 14.771], [6.487, 3.175, 13.223], [6.466, 10.095, 16.158], [3.444, 0.141, 16.22], [6.701, 3.692, 14.878], [4.865, 9.973, 15.554], [3.847, 8.018, 18.798], [5.19, 5.924, 16.146], [4.174, 1.562, 12.062], [2.531, 9.182, 19.043], [1.224, 4.918, 17.558], [10.441, 9.649, 18.532], [5.375, 8.87, 18.812], [5.027, 4.518, 11.669]]}, "structure_after_r2SCAN": {"cell_angstrom": [10.5, 10.5, 29.0], "elements": "Si O Si O O O O O O Si O O Si O O O Si O O O Si O O O Si O O O O O Si O Si Si Si Si Si Si O O O O O Si Si O O O Si O O Si O Si Si O O Si O Si O O O O Si O O O O O Si O O O O Hf O O O O Hf O O Hf O Hf Hf O O O O O Hf O Hf O Hf O Hf Hf Hf O Hf O Hf O Hf O Hf O O Hf O O Hf O Hf O O O O O O Hf Hf Hf Hf O O O O Hf O O O O O O O O O Hf O O Al O Sr O O O O Al Al Al O Al Al Sr O O O O O", "tags": "1101011001111011100000001111101011110001110010010010100110011011100100011222211212221212111121121112121222112221121122111211122112222222111122121111111111111111111", "positions_angstrom": [[-0.029, 1.423, 12.794], [9.126, 0.965, 13.501], [9.562, 9.841, 6.675], [0.073, 0.424, 11.535], [8.583, 8.67, 6.067], [10.376, 5.016, 10.78], [0.466, 2.196, 16.129], [3.155, 3.699, 8.23], [9.185, 4.072, 5.97], [3.528, 5.179, 11.573], [0.63, 10.325, 9.277], [3.04, 1.618, 15.608], [7.842, 8.124, 9.903], [2.905, 9.26, 7.963], [3.162, 0.521, 10.086], [7.706, 4.81, 11.512], [2.226, 10.294, 9.119], [1.441, 1.63, 7.666], [7.373, 2.01, 6.15], [2.531, 6.176, 7.68], [7.741, 3.559, 6.601], [5.068, 5.57, 7.96], [2.299, 7.861, 5.739], [6.284, 1.317, 8.421], [1.639, 2.296, 15.066], [1.192, 2.876, 9.916], [8.828, 9.407, 10.1], [6.491, 2.725, 10.569], [5.698, -0.078, 12.186], [8.574, 0.166, 7.692], [6.291, 8.994, 12.411], [7.752, 3.458, 8.257], [3.786, 7.498, 13.723], [7.375, 2.245, 9.323], [6.484, 3.828, 11.785], [8.658, 10.059, 14.181], [7.122, 0.737, 7.165], [2.515, 6.272, 6.062], [0.587, 4.054, 7.686], [2.493, 8.464, 13.822], [9.974, 9.158, 14.558], [3.411, 5.694, 10.04], [2.121, 0.061, 5.762], [1.067, 1.28, 6.097], [9.05, 5.787, 11.423], [4.037, 5.784, 5.586], [10.129, 0.573, 5.762], [5.24, 7.999, 13.22], [3.575, 5.255, 8.514], [0.416, 9.106, 7.187], [8.776, 1.514, 9.845], [7.108, 8.424, 6.766], [10.425, 2.94, 12.25], [5.492, 5.781, 6.399], [1.964, 9.177, 6.637], [6.635, 8.247, 10.969], [3.863, 6.646, 15.166], [1.657, 3.068, 8.402], [7.347, 8.009, 8.325], [0.807, 3.8, 11.218], [8.698, 6.803, 10.195], [6.373, 9.893, 6.606], [3.358, 6.352, 12.623], [2.307, 4.116, 11.805], [9.758, 0.204, 10.161], [0.985, 2.749, 5.388], [1.237, 5.369, 5.514], [7.731, 0.106, 15.354], [6.233, 7.219, 6.133], [6.572, 4.59, 6.073], [0.334, 4.105, 6.085], [7.714, 9.028, 13.28], [2.654, 6.605, 17.778], [2.264, 7.74, 21.719], [0.5, 2.807, 23.534], [4.012, 6.627, 22.006], [5.758, 5.22, 21.52], [0.464, 1.12, 19.822], [9.205, 1.28, 17.852], [7.517, 0.0, 23.471], [5.807, -0.058, 19.318], [4.008, 2.811, 23.532], [0.507, -0.002, 23.477], [4.006, 1.376, 22.007], [0.49, 3.975, 19.755], [0.512, 6.624, 22.012], [9.393, 5.31, 19.33], [7.504, 2.81, 23.53], [6.03, 3.221, 18.431], [9.183, 6.8, 17.899], [8.835, 3.776, 18.266], [5.686, 2.508, 16.01], [9.255, 3.96, 23.107], [6.517, 0.436, 17.538], [5.553, 4.901, 19.401], [2.251, -0.036, 21.522], [9.131, 0.045, 19.403], [3.986, 6.391, 19.917], [7.543, 2.32, 17.252], [2.254, 3.959, 23.107], [2.385, 0.37, 19.272], [5.756, 2.491, 21.712], [0.806, 7.817, 17.866], [4.005, 5.251, 23.473], [0.502, 1.373, 22.005], [4.019, 8.059, 23.534], [7.22, 7.57, 18.233], [0.627, 6.593, 19.69], [5.757, 3.961, 23.101], [7.512, 8.06, 23.532], [5.763, 7.744, 21.71], [2.117, 5.403, 15.927], [3.86, 4.43, 16.489], [9.255, 5.22, 21.526], [2.132, 5.065, 19.33], [2.195, 2.131, 18.216], [9.265, 9.212, 23.103], [9.266, 7.741, 21.718], [3.787, 3.942, 19.135], [0.795, 7.055, 15.81], [7.619, 9.13, 19.396], [0.517, 8.056, 23.539], [7.041, 8.212, 16.416], [4.18, 2.591, 17.417], [0.231, 2.654, 18.062], [7.508, 1.376, 22.001], [5.765, 9.209, 23.102], [7.43, 6.045, 19.788], [4.131, 1.065, 19.987], [5.76, -0.033, 21.52], [7.503, 5.252, 23.479], [7.512, 6.627, 22.006], [4.009, 0.0, 23.475], [2.254, 2.488, 21.722], [9.261, -0.034, 21.516], [2.249, 5.215, 21.524], [3.898, 0.394, 17.752], [6.369, 5.211, 15.034], [5.691, 6.08, 17.731], [8.15, 3.207, 15.66], [0.506, 5.248, 23.484], [2.264, 9.209, 23.107], [7.416, 1.168, 19.919], [9.254, 2.494, 21.714], [1.122, 8.629, 14.921], [1.326, 1.376, 13.711], [8.521, 6.717, 14.923], [1.853, 9.42, 16.328], [9.375, 6.361, 12.84], [1.84, 3.877, 14.703], [6.433, 3.028, 13.166], [6.364, 9.843, 16.087], [3.349, -0.126, 16.138], [6.648, 3.475, 14.839], [4.771, 9.726, 15.453], [3.741, 7.688, 18.723], [5.094, 5.672, 16.07], [4.168, 1.493, 12.102], [2.424, 8.843, 18.978], [1.126, 4.623, 17.468], [10.311, 9.311, 18.443], [5.259, 8.543, 18.733], [4.942, 4.406, 11.674]]}, "run_times": ["melt and quench of 2 cells with the learned potential PET-MAD, 64 runs (163 atoms): 3,071 to 5,896 s each on 4 vCPUs (AMD EPYC, Intel Xeon).", "r²SCAN relaxation, 128 runs (163 atoms): 116 to 960 s each on 16 vCPUs (AMD EPYC, Intel Xeon).", "HSE06 single point, 4 runs (163 atoms): 497 to 855 s each on 16 vCPUs (AMD EPYC, Intel Xeon)."]}